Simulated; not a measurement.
{"formula": "ZnP2O6", "space_group": "C2/c", "property": "band gap under pressure", "method": {"name": "r²SCAN, from cells of slightly less and more volume with the shape and atoms relaxed, at 0 K", "program": "dft", "known_error": "In our tests of r²SCAN on nine mostly stiff crystals without moments, the gap's dE/d ln V was on average 1.0 eV from the measured one and its dE/dP 7 meV per GPa, though a soft crystal's error per GPa can be many times that."}, "notes": ["The remaining notes are on the crystal's structure and ground state.", "The gap in r²SCAN is typically 20 to 30% too narrow, by our tests."], "caution": "The crystal's structure or ground state is in some doubt; see the notes after the results.", "structure": {"cell": {"a": 9.752, "b": 8.875, "c": 4.982, "beta": 108.44}, "sites": [["Zn", "4e", 0, 0.1171, 0.25], ["P", "8f", 0.2132, 0.4102, 0.2411], ["O", "8f", 0.1496, 0.2571, 0.1912], ["O", "8f", 0.125, 0.0733, 0.6577], ["O", "8f", 0.148, 0.494, 0.4585]], "relaxed_in": "r²SCAN", "starting_structure": "a calculated one from the Alexandria database"}, "values": {"gap_slope_with_pressure_meV_per_GPa": 53.1, "gap_slope_with_log_volume_eV": -4.46, "least_direct_gap_slope_with_log_volume_eV": -3.91, "hydrostatic_bulk_modulus_GPa": 84.0}, "ground_state": {"method": "r²SCAN", "program": "dft", "energy_above_hull_meV_per_atom": 0, "band_gap_eV": 5.71, "magnetic_order": "none"}, "notes_on_the_results": {"notes": ["With 2% less and more volume (steps of 0.02 in ln V), and the shape and atoms relaxed, the pressure changes by +1.80 and −1.56 GPa, which is a bulk modulus of 84.0 GPa. Each 1% of volume changes a by 0.36%, b by 0.46% and c by 0.19%, and the angles too.", "The r²SCAN gap changes by +89 meV when squeezed and by −89 meV when stretched, so dE/d ln V is −4.46 eV and dE/dP is 53.1 meV per GPa.", "The least direct gap changes by +79 meV when squeezed and by −78 meV when stretched, so its dE/d ln V is −3.91 eV and its dE/dP is 46.5 meV per GPa.", "The remaining notes are on the crystal's structure and ground state.", "The crystal's relaxation moved far from the starting structure."]}, "run_times": {"this_property": ["r²SCAN relaxation in a fixed cell, 9 runs (18 atoms, 196 k-points): from 10 s (1 step) to 19 s (5 steps) on 16 vCPUs (AMD EPYC), summing to 2.1 min.", "r²SCAN single point with band energies, 3 runs (18 atoms, 48 k-points): from 5 s (bands at 60 k-points) to 8 s (bands at 57 k-points) on 16 vCPUs (AMD EPYC), summing to 20 s.", "Together these used 39 vCPU-minutes."]}}